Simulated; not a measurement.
{"formula": "Sr3Hg2P4", "space_group": "C2/m", "property": "relaxed structure and formation energy", "method": {"name": "r²SCAN+rVV10", "program": "our DFT code"}, "notes": ["A learned potential took the relaxation's first steps, and DFT finished it. No distortion of lower symmetry was looked for, except any that an order of spins or orbitals brings, so the crystal may be unstable against one.", "The values with spin–orbit coupling rest on a further run, with no atom moved. All the others leave it out. In our tests on six compounds, our DFT code and VASP differed by 0.01 eV per atom on average in the coupling's effect on the formation energy.", "The hull is built from a list of measured and predicted phases of these elements, in the same method. Most of those were relaxed by a learned potential and then loosely by DFT, which in a few left the potential's cell as it was.", "A label such as Sr1 counts that element's sites, in the structure's order.", "Our list of phases has no other structure of this formula, so none was compared."], "caution": "Some of these results are doubtful; see the notes after them.", "values": {"formation_energy_eV_per_atom": -0.867, "energy_above_hull_meV_per_atom": 36, "cohesive_energy_eV_per_atom": 3.26, "band_gap_eV": 0.0, "states_at_fermi_level_per_eV_per_atom": 0.05, "unenhanced_sommerfeld_coefficient_mJ_per_K2_per_mol_of_atoms": 0.13, "density_g_per_cm3": 5.95, "volume_Å3_per_atom": 24.42, "magnetic_order": "none", "formation_energy_with_spin_orbit_eV_per_atom": -0.883, "band_gap_with_spin_orbit_eV": 0.0, "states_at_fermi_level_with_spin_orbit_per_eV_per_atom": 0.05, "dimensions_of_bonding": 3, "is_polar": false, "nearest_neighbours_Å": {"P–P": 2.23, "Hg–P": 2.61, "Sr–P": 3.09}, "neighbours": {"Sr1": "6 P (2 at 3.09 and 4 at 3.15 Å) [SrP₆ octahedron]", "Sr2": "7 P at 3.11 to 3.37 Å and 3 Hg (2 at 3.38 and 1 at 3.40 Å) [1 more P at 3.94 Å]", "Hg": "4 P (2 at 2.61, 1 at 2.68 and 1 at 2.85 Å) and 5 Sr (2 at 3.38, 1 at 3.40 and 2 at 3.42 Å) [HgP₄ tetrahedron, angles 99 to 117°]", "P1": "3 Hg (2 at 2.61 and 1 at 2.85 Å) and 4 Sr (1 at 3.09, 1 at 3.11 and 2 at 3.16 Å)", "P2": "1 P at 2.23 Å, 1 Hg at 2.68 Å (P–P–Hg 114°) and 6 Sr (2 at 3.14, 2 at 3.15 and 2 at 3.37 Å)"}, "shortest_distances_of_other_pairs_Å": {"Hg–Hg": 3.54, "Sr–Sr": 3.75}, "lowest_mixture_of_other_formulas": [{"formula": "Sr3P4", "space_group": "Fdd2", "share_of_atoms": 0.778, "formation_energy_eV_per_atom": -1.16, "structure_is_from": "the Materials Project"}, {"formula": "Hg", "share_of_atoms": 0.222}], "energy_above_that_mixture_meV_per_atom": 36}, "structure": {"cell": {"a": 16.059, "b": 4.368, "c": 6.772, "beta": 112.28}, "sites": [["Sr", "2a", 0, 0, 0], ["Sr", "4i", 0.1427, 0, 0.5853], ["Hg", "4i", 0.3394, 0, 0.019], ["P", "4i", 0.2076, 0, 0.207], ["P", "4i", 0.4982, 0, 0.6632]], "relaxed_in": "r²SCAN+rVV10", "before_relaxation": {"source": "a calculated one from the Alexandria database", "space_group": "C2/m", "cell": {"a": 16.196, "b": 4.408, "c": 6.859, "beta": 112.25}, "sites": [["Sr", "2a", 0, 0, 0], ["Sr", "4i", 0.1424, 0, 0.5834], ["Hg", "4i", 0.3387, 0, 0.0196], ["P", "4i", 0.2072, 0, 0.2092], ["P", "4i", 0.4979, 0, 0.6618]]}}, "notes_on_the_results": {"notes": ["The states at the Fermi level are averaged over about 0.1 eV. Its bands overlap so little that this average may be what gives it most of them, so they and the Sommerfeld coefficient are only rough.", "Through its 6 P, Sr1 shares faces with 2 Sr, edges with 4 Sr and 4 Hg, and corners with 12 Sr (Sr–P–Sr 133 to 138°) and 2 Hg. Through its 7 P, Sr2 shares faces with 4 Sr, edges with 5 Sr and 3 Hg, and corners with 6 Sr and 7 Hg. Through its 4 P, Hg shares edges with 5 Sr and 2 Hg, and corners with 8 Sr and 2 Hg (Hg–P–Hg 114°).", "The formation energy is relative to fcc Sr (ferromagnetic in r²SCAN+rVV10, unlike the real metal; the moments lower that metal by about 8 meV per Sr atom), solid Hg and black P (measured enthalpies usually start from red P or else from white P, which lies higher).", "No moments survive from a start with parallel spins.", "Any gap is under 0.05 eV, as the valence and conduction bands touch or nearly do.", "With spin–orbit coupling it has no gap, as the valence and conduction bands touch. Without it there is none, as they overlap by at least 0.02 eV.", "Its bands, in r²SCAN+rVV10, touch or overlap only slightly, and that functional can close a real gap."], "on_the_method": {"known_error": "On compounds with a large volume per atom in our tests, it missed measured formation enthalpies by 0.06 eV per atom and volumes by 1.7% on average. Its competing phases and elements may have used any of our builds. Put on one zero, their energies agreed within 0.13 meV per atom in nine of ten, but about one magnetic run in fifty ended in another state."}}, "run_times": {"relaxation_and_ground_state": ["The learned potential PET-MAD, first guess at the structure, which DFT may not use (9 atoms): 15 s on 4 vCPUs (AMD EPYC).", "Our DFT code, r²SCAN+rVV10 single point, 2 runs (9 atoms): 9 s (160 k-points, light settings) and 15 s (48 k-points, spin-polarised) on 4 vCPUs (Intel Xeon).", "Our DFT code, r²SCAN+rVV10 single point, 2 runs (9 atoms): 10 s (160 k-points, spin-polarised, light settings) and 21 s (432 k-points) on 16 vCPUs (Intel Xeon).", "Our DFT code, r²SCAN+rVV10 relaxation (9 atoms, 200 k-points, 6 steps): 14 s on 16 vCPUs (Intel Xeon).", "Our DFT code, r²SCAN+rVV10 single point with band energies, 3 runs (9 atoms, 243 k-points): from 10 s (bands at 33 k-points) to 24 s (bands at 284 k-points) on 16 vCPUs (Intel Xeon), summing to 52 s.", "Our DFT code, r²SCAN+rVV10 single point with density of states (9 atoms, 135 k-points, 1,080-point k-mesh for the density of states): 18 s on 16 vCPUs (Intel Xeon).", "Our DFT code, r²SCAN+rVV10+SOC single point with density of states (9 atoms, 135 k-points, 1,080-point k-mesh for the density of states): 4.7 min on 16 vCPUs (Intel Xeon).", "Our DFT code, r²SCAN+rVV10+SOC single point with band energies (9 atoms, 135 k-points, bands at 13 k-points): 20 s on 16 vCPUs (Intel Xeon).", "Together these used 1.9 vCPU-hours."]}}